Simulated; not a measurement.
{"property": "migration barrier of a dopant or an impurity", "host": "ZrO2", "host_structure": "monoclinic", "guest": "Li", "defect": "interstitial Li", "charge": 1, "unpaired_electrons": 0, "choice_of_charge": "Only this charge was tried. It needn't be the stable one at a given Fermi level.", "definition": "The highest point of the lowest path that was found on which the guest can travel without end in at least one direction, counted from the defect's lowest form (a form is a relaxed local minimum), at a fixed charge and spin. As for diffusion in equilibrium, the path needn't pass through that form, though a guest that starts there has to get out of it first. The guest may take a host atom's site while that atom stays beside it (within 3.3 Å for the lowest form, unless the path has a lower one, and about 4.7 Å on the way, or 0.3 Å more in the larger cell). It leaves out the energy to form the defect, and any trapping at others.", "method": "Plane-wave PAW DFT in our DFT code, on the host's r²SCAN lattice, with the supercell fixed and all atoms free. Forms were relaxed from many starts and joined by climbing-image elastic bands, in r²SCAN at 420 eV, in 96 sites with one mean-value k-point. The search then went on from its low forms and hops in 240 sites with the Γ point. In all it took 85 relaxations and 53 bands in r²SCAN. r²SCAN's barrier is from single points on the deciding structures, at 520 eV with one mean-value k-point. HSE06's adds to each of those the change from r²SCAN to HSE06 in the 96-site cell, where both relaxed the forms and the bands. HSE06 had no search of its own. The barrier has no spin polarisation. Single points at 420 eV, with the searches' k-points, then tested the lowest form and the highest saddle against r²SCAN's triplet and, if that lay under 2.5 eV above, against a start with opposite spins. Warnings about magnetism can come from those. A charged cell has a uniform background, and no correction, which would nearly cancel in a barrier. There is no zero-point, thermal, spin–orbit or added dispersion term.", "known_errors": "Against measured barriers of interstitials, r²SCAN missed 13 in covalent semiconductors, mostly silicon, by 0.11 eV on average (at worst 0.75 too low); 5 of H, Li and He in TiO₂, SnO₂ and In₂O₃ by 0.42 eV on average (at worst 1.15 too low); and 10 loosely measured ones, most in nitrides, by 0.43 eV on average (at worst 1.15 too low). HSE06 did about as well. None was of a halogen or in HfO₂, ZrO₂ or Al₂O₃, and a measured barrier can include trapping or be along a harder direction. The search can miss a lower form or path. A second one, with other random starts and twice the effort, moved 3 of 97 barriers by over 0.1 eV. VASP, on the same structures, came within 0.02 eV of 18 r²SCAN barriers of closed-shell defects in hosts with a gap, on average, and 0.11 at worst.", "migration_barrier_eV": {"r2SCAN": 1.11, "HSE06": 1.1}, "r2SCAN_barrier_is_for_travel": "within the (1 0 0) plane", "directions": {"about": "These are r²SCAN's as relaxed, and those by extent count from form A. Directions and planes are in the conventional cell, and stand for their equivalents, which together may span more dimensions than one path does. All but the lowest had a lighter search, and so are upper bounds.", "r2SCAN_barriers_by_extent_of_travel_eV": {"within the (1 0 0) plane": 1.11, "in all three dimensions": 2.39}}, "path": {"about": "Structures and energies here are r²SCAN's as relaxed, before the final single points, and energies count from form A. A letter stands for all of a form's copies by symmetry, and a hop may be taken either way. Up to five of the lowest forms are listed, with those on the path. Other atoms than those named may lie well off their sites.", "forms": {"A": {"r2SCAN_energy_eV": 0.0, "is": "Li between the sites. Nearest to the guest are 5 O at 1.81 to 2.18 Å."}, "B": {"r2SCAN_energy_eV": 0.02, "is": "Li between the sites. Nearest to the guest are 4 O at 1.79 to 2.09 Å."}, "C": {"r2SCAN_energy_eV": 1.85, "is": "Li between the sites, with a displaced Zr atom 2.6 Å from it. Nearest to the guest are 3 O at 1.76 to 1.96 Å and 1 O at 2.17 Å."}, "D": {"r2SCAN_energy_eV": 2.19, "is": "Li between the sites. Nearest to the guest are 3 O at 1.82 to 1.94 Å and 2 O at 2.15 to 2.21 Å."}}, "hops": [{"hop": 1, "between": ["A", "B"], "largest_moves": "Li by 0.7 Å", "r2SCAN_energies_along_it_eV": [0.0, 0.01, 0.03, 0.03, 0.02]}, {"hop": 2, "between": ["B", "B"], "largest_moves": "Li by 3.2 Å", "r2SCAN_energies_along_it_eV": [0.02, 0.01, 0.51, 1.11, 1.03, 0.84, 0.26, 0.02], "is_the_highest": true}], "a_sequence_of_hops_that_repeats": [1, 2, 1], "at_the_highest_saddle": "Nearest to the guest are 3 O at 1.69 to 1.75 Å and 1 O at 2.01 Å."}, "r2SCAN_as_relaxed_by_sites_in_the_supercell_eV": {"96": 1.14, "240": 1.11, "96, for the larger cell's form and saddle": 1.14}, "structures": {"about": "The cells are the host's r²SCAN ones. The atoms are those within 4.5 Å of the guest, in Å from it, as r²SCAN relaxed them. The saddle needn't lie beside the lowest form.", "space_group": "P2_1/c (14)", "conventional_cell_ang": [[5.154, 0.0, 0.0], [0.0, 5.226, 0.0], [-0.872, 0.0, 5.259]], "supercell_ang": [[-3.41, 10.451, -10.518], [3.41, 10.451, 10.518], [14.59, 0.0, 5.259]], "lowest_form": ["Li 0.00 0.00 0.00", "O 0.94 -1.43 -0.57", "O 0.37 1.08 -1.49", "O -1.82 -0.92 0.38", "O 0.45 -0.56 2.01", "O -0.06 1.92 1.04", "Zr -1.38 0.55 1.94", "Zr 2.24 0.06 -1.34", "Zr -0.81 -2.60 -0.86", "O -1.46 -1.07 -2.24", "O -2.42 1.57 0.19", "Zr -0.84 2.69 -0.83", "Zr 1.68 -2.11 1.36", "O 2.78 1.54 0.13", "Zr -3.05 0.08 -1.26", "O -0.05 -3.21 1.06", "O 3.27 -0.99 0.35", "Zr -0.36 0.49 -3.46", "O -1.93 1.63 -2.46", "O 1.40 -0.58 -3.21", "Zr 1.66 3.09 1.35", "O 0.91 3.74 -0.56", "O -0.52 1.18 3.74", "O 2.33 1.62 2.76", "O -2.36 -1.04 3.03", "Zr 1.23 0.07 3.98", "O 2.79 -1.06 2.99", "Zr -3.48 -2.10 1.37", "Zr 3.92 0.50 1.78", "O -2.38 -3.66 0.15", "O 0.38 -4.08 -1.56", "O 3.22 1.62 -2.50", "O -2.89 1.67 2.85", "O -4.20 -1.46 -0.54"], "highest_saddle": ["Li 0.00 0.00 0.00", "O -0.72 0.56 -1.42", "O 1.69 0.20 0.26", "O -1.16 -0.40 1.26", "O -0.13 -1.97 -0.41", "Zr 0.61 -1.58 1.65", "Zr -2.03 -1.08 -0.74", "Zr 1.13 1.75 -1.25", "O -0.57 2.22 2.17", "O 1.26 0.00 2.91", "O 2.12 0.08 -2.37", "O -0.13 3.15 -0.45", "Zr -2.33 1.17 1.93", "O 2.14 -2.56 0.56", "Zr 3.26 -0.98 -0.71", "O -3.47 0.11 0.27", "O 2.20 2.70 0.47", "Zr 2.83 1.18 1.92", "O -0.59 -3.04 2.22", "Zr -1.45 1.17 -3.33", "O -3.04 0.02 -2.35", "O 0.29 2.30 -3.09", "Zr 1.00 -3.59 -1.12", "O -2.99 -2.58 0.50", "O -2.99 2.65 0.50", "O -0.27 -0.34 -4.05", "Zr 0.60 3.78 1.48", "O 2.59 -2.47 -2.10", "O -2.58 -2.51 -2.14", "O 4.00 -0.36 1.21", "O -1.58 0.53 3.85", "O 0.26 -2.95 -3.04", "Zr 1.46 -1.44 -3.76", "O -2.56 2.73 -2.12", "Zr 0.15 1.60 4.12", "O 2.66 2.79 -2.18", "O 1.73 -2.54 3.20", "O 1.73 2.72 3.12"]}, "warnings_in_any_run_including_those_set_aside": {"cutoff_below_recommended": "The cutoff of 420 eV is below the recommended 500 eV.", "neb_end_point": "The first end point is at least 0.019 eV higher than another geometry on the same side of the energy maximum, so the barrier from this end point is underestimated.", "lost_moment": "An atom or the cell lost its initial magnetic moment."}, "run_times": ["a first look at one charge, with several r²SCAN relaxations side by side, in our DFT code (97 atoms): 212 s on 16 vCPUs (AMD EPYC).", "a stretch of the search, which is many r²SCAN relaxations and elastic bands, in our DFT code, 2 runs (97 to 241 atoms): 1,674 to 4,583 s each on 16 vCPUs (AMD EPYC).", "r²SCAN single point, in our DFT code, 2 runs (97 atoms): 27 to 28 s each on 16 vCPUs (AMD EPYC).", "r²SCAN single point, at the higher cutoff and on the finer mesh, in our DFT code, 3 runs (241 atoms): 64 to 105 s each on 16 vCPUs (AMD EPYC).", "relaxations in r²SCAN and then in HSE06, in our DFT code, 2 runs (97 atoms): 105 to 109 s each on 16 vCPUs (AMD EPYC).", "elastic bands in r²SCAN and then in HSE06, with their ends' relaxations, in our DFT code (97 atoms): 537 s on 16 vCPUs (AMD EPYC).", "HSE06 single point, in our DFT code (97 atoms): 98 s on 16 vCPUs (AMD EPYC).", "r²SCAN single points that test a closed shell against spin-polarised states, in our DFT code, 3 runs (97 to 241 atoms): 67 to 178 s each on 16 vCPUs (AMD EPYC)."]}